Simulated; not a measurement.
{"formula": "AgGaTe2", "space_group": "I-42d", "property": "the optical frequencies, with the atoms that move in each", "method": {"name": "lattice dynamics at Γ, starting from the crystal as relaxed in BLYP", "program": "our DFT code", "run_in": "BLYP", "as_run": ["Our DFT code calculated the vibrations at Γ by perturbation theory in BLYP, for the relaxed crystal."], "in_general": "The harmonic frequencies at the zone centre of the primitive cell are calculated in the ground state's own method and magnetic order, for a metal or an insulator. They leave out the longitudinal shift, anharmonicity and the rest of the zone, so they can't show that a crystal is stable. Against 15 or more crystals' measurements, r²SCAN's and HSE06's highest frequency was typically 2 or 3% off, more if soft. Our DFT code gives the force constants, or VASP the forces on displaced atoms, from which our own scripts take them. The scripts impose the crystal's symmetry and the acoustic sum rule, and find the modes."}, "notes": ["Our DFT code calculated the vibrations at Γ by perturbation theory in BLYP, for the relaxed crystal."], "values": {"lowest_optical_vibration_at_Γ_in_cm⁻¹": 33, "highest_vibration_at_Γ_without_the_longitudinal_shift_in_cm⁻¹": 174}, "structure": {"cell": {"a": 6.567, "c": 12.639}, "sites": [["Ag", "4a", 0, 0, 0], ["Ga", "4b", 0, 0, 0.5], ["Te", "8d", 0.268, 0.25, 0.125]], "relaxed_in": "BLYP", "starting_structure": "a measured one from the Crystallography Open Database"}, "notes_on_the_results": {"notes": ["Optical vibrations at Γ in cm⁻¹, each with the element that has the largest share of its kinetic energy: 33 (×2, 60% Ag), 49 (48% Ag), 54 (73% Ag), 62 (×2, 42% Te), 95 (×2, 52% Ag), 106 (100% Te), 108 (100% Te), 112 (×2, 65% Te), 113 (62% Te), 113 (68% Te), 116 (100% Te), 159 (×2, 60% Ga), 162 (56% Ga), 172 (80% Ga), 174 (×2, 78% Ga).", "Each element's frequency in cm⁻¹, if one of its atoms moved in every primitive cell, all in step, with the other atoms held, as a root mean square over sites and directions: Ag 73, Ga 143 and Te 105. The root mean square of all the frequencies at Γ, with the three acoustic ones as zero, is 109 cm⁻¹."]}, "run_times": {"this_calculation": ["Our DFT code, BLYP DFPT Γ-point phonons with their ground state (8 atoms, 392 k-points): 3.5 min on 16 vCPUs (AMD EPYC)."]}}